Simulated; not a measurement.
{"formula": "La3Ni2Al3", "space_group": "Cmcm", "property": "electric field gradients and quadrupole couplings", "method": {"name": "r²SCAN", "program": "our DFT code", "known_error": "In our tests on 74 crystals, 83 quadrupole couplings of various elements lay typically 10% from the measured ones, and within 25% four times in five, though small ones can be far off."}, "notes": ["The gradients are for atoms at rest. Vzz is the tensor's principal value of largest size. A coupling is the size of eQVzz/h, for the isotope's tabulated quadrupole moment Q (Stone, IAEA, INDC(NDS)-0833, 2021). A site's number counts its element's sites in the structure's order.", "The gradient at Ni is less sure than the known error says. In our repeats of gradients over 0.3 × 10²¹ V/m² that passed our other checks, our DFT code's and VASP's sizes differed by over a quarter at 17 of 48 sites of Ni and 12 of 44 of Ir, against 4% of all others."], "caution": "Some of these results are doubtful; see the notes after them.", "structure": {"cell": {"a": 4.235, "b": 11.049, "c": 15.468}, "sites": [["La", "4c", 0, 0.1585, 0.25], ["La", "8f", 0, 0.4525, 0.1056], ["Ni", "8f", 0, 0.2671, 0.6132], ["Al", "4c", 0, 0.8602, 0.25], ["Al", "8f", 0, 0.1812, 0.0331]], "relaxed_in": "r²SCAN", "starting_structure": "a calculated one from the Alexandria database"}, "values": {"sites": {"La1": {"Vzz_1e21_V_per_m2": 4.63, "asymmetry": 0.93, "isotope": "139La", "quadrupole_coupling_size_MHz": 23.1, "highest_NQR_line_MHz": 4.48}, "La2": {"Vzz_1e21_V_per_m2": 11.4, "asymmetry": 0.02, "isotope": "139La", "quadrupole_coupling_size_MHz": 56.7, "highest_NQR_line_MHz": 12.1}, "Ni": {"Vzz_1e21_V_per_m2": 3.19, "asymmetry": 0.04, "isotope": "61Ni", "quadrupole_coupling_size_MHz": 12.5, "highest_NQR_line_MHz": 6.26}, "Al1": {"Vzz_1e21_V_per_m2": 1.56, "asymmetry": 0.3, "Vzz_axis": "along a", "isotope": "27Al", "quadrupole_coupling_size_MHz": 5.55, "highest_NQR_line_MHz": 1.64}, "Al2": {"Vzz_1e21_V_per_m2": 1.84, "asymmetry": 0.04, "Vzz_axis": "along b", "isotope": "27Al", "quadrupole_coupling_size_MHz": 6.53, "highest_NQR_line_MHz": 1.96}}}, "ground_state": {"method": "r²SCAN", "program": "our DFT code", "energy_above_hull_meV_per_atom": 72, "magnetic_order": "none"}, "notes_on_the_results": {"notes": ["By Löwdin's projections, Al1's p orbital along the axis of Vzz holds 0.73 electrons, and the two across it 0.83 each on average; Al2's p orbital along the axis of Vzz holds 0.73 electrons, and the two across it 0.79 each on average. These counts move charge from anions to cations, so they compare only between sites with like neighbours, and to about 0.03 electron. In our tests an imbalance of under 0.2 electron followed the gradient poorly.", "At La1, La2 and Ni, a coarser mesh of k-points may change the gradient by up to a quarter, or by 0.04 × 10²¹ V/m² where it is small.", "Where the asymmetry is near 1, Vzz's sign and axis say little."]}, "run_times": {"this_property": ["Our DFT code, r²SCAN single point with electric field gradients, 2 runs (16 atoms): 14 s (288 k-points) and 25 s (576 k-points) on 16 vCPUs (AMD EPYC).", "Our DFT code, r²SCAN single point (16 atoms, 288 k-points): 21 s on 16 vCPUs (AMD EPYC).", "Together these used 16 vCPU-minutes."]}}